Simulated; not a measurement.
{"formula": "CoNiAs", "space_group": "Amm2", "property": "Bader charges", "method": {"name": "r²SCAN, with Bader's analysis of the density", "program": "our DFT code", "known_error": "In our tests on over 100 crystals, our DFT code's and VASP's mean charges of an element differed by 0.01 e in the median, and by about 0.3 e at most, in perchlorates, where our DFT code's match a calculation with all the electrons."}, "notes": ["Sites are numbered by element in the order of the structure's list, and are given only where an element's atoms differ by 0.05 e or more.", "A Bader charge is not an oxidation state: in a salt it's usually smaller, and in an alloy it also counts how the atoms share the space.", "Our own script averages the atoms' charges, and gives any maximum of the density on a bond between two like atoms of a non-metal or metalloid to those atoms.", "Electrons between the atoms, as in an electride, count as an atom's unless the density has a maximum there.", "The remaining notes are on the crystal's structure and ground state.", "r²SCAN puts the magnetic metals Cr, Fe and Co too low in energy beside many of their compounds, so one that has been made can seem unstable, most of all where that element is among its competing phases.", "r²SCAN can give a metal moments that are too large, or that the real one lacks, and can choose the wrong order."], "caution": "The crystal's structure or ground state is in some doubt; see the notes after the results.", "structure": {"cell": {"a": 3.513, "b": 10.291, "c": 6.077}, "sites": [["Co", "2a", 0, 0, 0], ["Co", "4d", 0, 0.2081, 0.4222], ["Ni", "2b", 0.5, 0, 0.3502], ["Ni", "4e", 0.5, 0.126, 0.7366], ["As", "2a", 0, 0, 0.6028], ["As", "4e", 0.5, 0.1673, 0.1099]], "relaxed_in": "r²SCAN", "starting_structure": "a calculated one from the Materials Project"}, "values": {"mean_charges_e": {"Co": 0.38, "Ni": 0.02, "As": -0.4}, "charges_of_unlike_sites_e": {"Co1": 0.41, "Co2": 0.36, "As1": -0.36, "As2": -0.42}, "mean_basin_volumes_Å3": {"Co": 10.9, "Ni": 10.7, "As": 15.0}}, "ground_state": {"method": "r²SCAN", "program": "our DFT code", "energy_above_hull_meV_per_atom": 112, "magnetic_order": "antiferromagnetic"}, "notes_on_the_results": {"notes": ["The remaining notes are on the crystal's structure and ground state.", "The crystal's relaxation began in space group P-62m with 9 atoms in the primitive cell, and didn't keep that symmetry.", "Another structure of this formula, one from OQMD in space group P4/nmm, lies 40 meV per atom below the crystal."]}, "run_times": {"this_property": ["Our DFT code, r²SCAN single point with Bader charges (18 atoms, 384 k-points, spin-polarised): 3.1 min on 16 vCPUs (AMD EPYC)."]}}